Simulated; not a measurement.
{"formula": "GdB6", "space_group": "Pm-3m", "property": "the elastic constants, and the bulk, shear and Young's moduli", "method": {"name": "small strains, starting from the crystal as relaxed in vdW-DF3-opt2", "program": "VASP 6.6.1", "run_in": "vdW-DF3-opt2", "as_run": ["VASP strained the relaxed crystal, in vdW-DF3-opt2."], "in_general": "The cell is strained slightly along each independent direction, its atoms are relaxed, and the elastic constants are read from the stresses, in the ground state's own method and magnetic order. The moduli are Hill's means for a dense polycrystal at 0 K. They say how a perfect crystal gives at first, and nothing of when it yields or breaks. Our DFT code, VASP or ABINIT gives the forces and stresses, and our own scripts fit the constants to them. Outside our DFT code they also relax the atoms, and they correct VASP's stress for its cutoff."}, "notes": ["VASP strained the relaxed crystal, in vdW-DF3-opt2."], "caution": "Some of these results are doubtful; see the notes after them.", "values": {"bulk_modulus_in_GPa": 173, "shear_modulus_in_GPa": 98, "Young's_modulus_in_GPa": 248}, "structure": {"cell": {"a": 4.098}, "sites": [["Gd", "1a", 0, 0, 0], ["B", "6f", 0.1988, 0.5, 0.5]], "relaxed_in": "vdW-DF3-opt2", "starting_structure": "a measured one from the Crystallography Open Database"}, "notes_on_the_results": {"notes": ["Elastic constants in GPa (atoms relaxed under strains of about 2%, averaged over magnetic domains): C₁₁ = 471, C₁₂ = 23.5, C₄₄ = 52.5.", "A polycrystal, by Hill's mean: bulk modulus 173 GPa, shear modulus 98.3 GPa, Young's modulus 248 GPa, Poisson's ratio 0.26. The crystal is so anisotropic that the mean is only a rough guide, since Reuss's and Voigt's bounds put the shear modulus between 75.7 and 121 GPa."]}, "run_times": {"this_calculation": ["The learned potential PET-OMat, finite-difference Hessian to precondition DFT's relaxation, 5 runs (14 atoms): 9 to 10 s each on 4 vCPUs (AMD EPYC), summing to 47 s.", "VASP, vdW-DF3-opt2 relaxation in a fixed cell for the elastic constants, 5 runs (14 atoms, 1,400 k-points, spin-polarised): from 8.3 min (2 steps) to 33 min (3 steps) on 16 vCPUs, summing to 1.8 h.", "Together these used 29 vCPU-hours."]}}